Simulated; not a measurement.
{"formula": "Sr3GaHO4", "space_group": "I4/mcm", "property": "spin–orbit splittings at the band edges", "method": {"name": "r²SCAN with spin–orbit coupling", "program": "dft", "known_error": "In our tests on 11 semiconductors with no atom heavier than tellurium, r²SCAN's split-off energies were typically 5% under the measured ones (in Carrier and Wei, arXiv:cond-mat/0403409), while its gaps are usually too narrow, and its spin splittings have had only one test against measurement (Sakano et al., arXiv:1205.3005)."}, "notes": ["The bands, and so the gap, were made self-consistent with spin–orbit coupling, with no atom moved.", "The crystal has an inversion, which with time reversal keeps every level twofold, so no band's spins are split.", "The remaining notes are on the crystal's structure and ground state.", "The gap in r²SCAN is typically 20 to 30% too narrow, by our tests."], "structure": {"cell": {"a": 6.749, "c": 11.391}, "sites": [["Sr", "4a", 0, 0, 0.25], ["Sr", "8h", 0.1666, 0.6666, 0], ["Ga", "4b", 0, 0.5, 0.25], ["O", "16l", 0.1479, 0.6479, 0.3555], ["H", "4c", 0, 0, 0]], "relaxed_in": "r²SCAN", "starting_structure": "a guess, made by putting other elements into another crystal's structure, and relaxing or resizing it with learned potentials"}, "values": {"r²SCAN_gap_without_the_coupling_eV": 4.96, "r²SCAN_gap_with_the_coupling_eV": 4.96, "valence_top_at": "Γ", "conduction_bottom_at": "Γ", "valence_spin_splitting_meV": 0, "valence_spin_splitting_coefficient_α_eV_Å": 0, "conduction_spin_splitting_meV": 0, "conduction_spin_splitting_coefficient_α_eV_Å": 0}, "ground_state": {"method": "r²SCAN", "program": "dft", "energy_above_hull_meV_per_atom": 0, "magnetic_order": "none"}, "notes_on_the_results": {"notes": ["Without the coupling, neither edge is a threefold level that lies clear of the other bands, so no split-off energy is given."]}, "run_times": {"this_property": ["r²SCAN+SOC single point with band energies (18 atoms, 32 k-points, with a search for the band edges over many further k-points): 14 s on 16 vCPUs (Intel Xeon)."]}}